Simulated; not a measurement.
{"material": "amorphous Si₄₁Na₃₂Al₂₇ oxide", "family": "silicate glasses and oxynitrides", "design": {"base": "Si", "second": "Al", "second_percent": 27, "third": "Na", "third_percent": 32, "fourth": null, "fourth_percent": 0, "nitrogen": 0}, "nominal_atomic_percent": {"Al": 11.32, "Na": 13.42, "O": 58.07, "Si": 17.19}, "method": "One cell of this glass, which learned potentials quenched from the melt and DFT then relaxed. One cell's values scatter about the glass's. Springs kept the hot anions from pairing. So fast a quench leaves more disorder than a real glass has, and the composition may really crystallise or unmix. VASP then calculated the cells in r²SCAN+rVV10 at one k-point, without spin. A cell counts as relaxed if no force is over 0.15 eV/Å. A learned potential proposes how the ions follow a strain or a field, and directions in which it slides are pinned. That can leave one cell's modulus a fifth too high. The moduli are Voigt's averages, an upper bound. Neighbours are counted within 1.32 times the cation's usual distance to its three nearest anions, and their means are over the cations. The mean bond length averages each kind of bond's median. The formation energy is from the elements' crystals and molecules, whose runs had their own cutoff and k-meshes, with no correction. The electrons' responses are plain r²SCAN's. The spectrum is of independent electrons on a finer mesh, with the empty bands raised by HSE06's shift. Tauc's line is fitted where α is 30,000 to 200,000 per cm, and no gap is given where it ends well below the cells' lowest transitions. The index is at 633 nm, from ε∞ in a finite field, with that spectrum's dispersion.", "check_against_measurements": {"summary": "Against measurements on dense films and bulk glasses of oxides and oxynitrides, this method's mean error, and its root-mean-square error in a change, were: density 1% low and 5% (45 cases); Young's modulus 18% low and 21% (29 cases); index 1% high and 3% (34 cases); dielectric constant κ 3% low and 37% (76 cases); Tauc gap 13% low and 23% (31 cases, and 1 with no value). Over amorphous materials of all sorts, they were 1% high and 2% for 50 bond lengths, and 1% high and 13% for 53 coordination numbers. No formation energy or thermal conductivity was compared.", "properties": {"density": {"bar": "met", "least_change_taken_as_resolved": "12%"}, "Young's modulus": {"bar": "missed, with an error in a change of 21% (23% among films), against a bar of 11% and 64% for predicting no change", "least_change_taken_as_resolved": "26%"}, "refractive index": {"bar": "missed, with an error in a change of 4.1% among films, against a bar of 3.5% and 19% for predicting no change", "least_change_taken_as_resolved": "7%"}, "dielectric constant κ": {"bar": "missed, with an error in a change of 37% (45% among films), against a bar of 15% and 90% for predicting no change", "least_change_taken_as_resolved": "45%"}, "Tauc gap": {"bar": "missed, with an error in a change of 23%, against a bar of 9% and 39% for predicting no change", "least_change_taken_as_resolved": "26%"}, "mean bond length": {"bar": "missed, with an error in a change of 2.7% among films, against a bar of 2% and 22% for predicting no change", "least_change_taken_as_resolved": "4%"}, "mean coordination number": {"bar": "missed, with an error in a change of 13% (15% among films), against a bar of 10% and 69% for predicting no change", "least_change_taken_as_resolved": "17%"}}}, "atoms_in_the_cell": {"Al": 11, "Na": 13, "O": 57, "Si": 17}, "density_g_per_cm3": 2.301, "youngs_modulus_gpa": 36.329, "mean_coordination": 4.341, "mean_bond_length_angstrom": 1.963, "formation_energy_ev_per_atom": -2.878, "bulk_modulus_gpa": 21.213, "shear_modulus_gpa": 14.956, "failures": [], "structure_from_the_learned_potential": {"cubic_cell_side_angstrom": 11.34, "positions_angstrom": {"Al": [[7.631, 11.016, 4.587], [1.628, 3.211, 6.591], [11.142, 3.146, 4.188], [6.951, 1.481, 2.134], [2.765, 2.326, 3.793], [9.775, 4.093, 6.658], [10.222, 6.221, 4.339], [4.2, 4.493, 1.739], [0.082, 2.756, 0.829], [8.486, 7.006, 7.894], [3.994, 5.469, 6.946]], "Na": [[10.133, 0.703, 2.674], [9.84, 9.578, 6.08], [7.291, 6.584, 2.121], [11.31, 3.029, 9.153], [7.412, 1.844, 8.348], [2.22, 5.52, 3.737], [2.709, 8.415, 6.16], [4.128, 7.385, 0.208], [0.405, 9.153, 9.187], [5.194, 9.59, 3.808], [3.482, 9.783, 9.126], [8.037, 3.735, 3.776], [3.994, 2.182, 8.04]], "O": [[9.795, 5.776, 7.458], [2.022, 10.185, 0.973], [7.405, 2.892, 10.516], [5.951, 4.989, 10.062], [6.071, 7.428, 4.27], [3.324, 1.051, 0.416], [6.134, 2.22, 3.525], [0.141, 3.893, 7.068], [10.198, 4.517, 4.818], [10.289, 1.787, 4.883], [8.036, 4.258, 6.292], [0.616, 1.049, 0.839], [5.581, 3.752, 1.01], [3.135, 3.548, 2.691], [7.858, 9.272, 4.63], [3.899, 1.696, 4.918], [10.914, 0.19, 7.022], [6.117, 4.806, 4.679], [11.149, 8.434, 1.178], [11.138, 3.025, 2.495], [3.904, 6.196, 5.28], [0.955, 7.105, 7.892], [1.981, 5.375, 9.534], [7.556, 7.415, 6.504], [1.384, 0.136, 5.25], [8.155, 2.745, 1.69], [5.972, 0.065, 5.035], [5.623, 4.943, 7.25], [6.371, 7.117, 0.264], [3.196, 5.296, 0.537], [8.589, 6.782, 4.082], [0.688, 10.028, 3.167], [3.501, 6.854, 7.886], [5.92, 0.899, 0.838], [11.045, 7.186, 5.571], [4.845, 11.255, 9.822], [9.409, 2.368, 7.341], [7.866, 6.671, 9.412], [8.588, 0.183, 5.969], [9.911, 8.159, 7.826], [1.806, 10.209, 7.594], [6.047, 2.533, 6.17], [11.153, 6.243, 2.874], [4.881, 2.451, 10.172], [8.152, 5.104, 0.266], [1.861, 7.702, 2.102], [1.474, 3.07, 4.78], [3.048, 4.052, 6.992], [4.684, 5.873, 2.744], [7.933, 0.261, 2.98], [1.795, 1.61, 7.378], [1.309, 3.481, 11.171], [0.623, 5.93, 0.381], [2.341, 8.018, 9.979], [2.308, 0.702, 2.889], [9.993, 3.084, 11.176], [3.094, 9.667, 4.215]], "Si": [[7.56, 7.723, 4.939], [1.977, 10.724, 3.983], [0.444, 6.938, 1.591], [5.892, 3.552, 10.788], [7.066, 6.07, 10.662], [8.491, 3.475, 0.28], [2.07, 0.482, 1.184], [4.811, 0.949, 10.995], [5.5, 1.613, 4.876], [9.799, 1.189, 6.312], [6.466, 4.152, 6.169], [1.232, 0.169, 6.895], [1.836, 4.985, 11.097], [2.25, 6.858, 8.906], [1.131, 9.166, 1.853], [10.878, 7.0, 7.173], [5.146, 6.054, 4.26]]}}, "structure_relaxed_by_dft": {"cubic_cell_side_angstrom": 11.272, "positions_angstrom": {"Al": [[7.598, 10.965, 4.603], [1.642, 3.223, 6.565], [11.072, 3.112, 4.164], [6.918, 1.488, 2.138], [2.716, 2.311, 3.755], [9.729, 4.071, 6.634], [10.155, 6.171, 4.308], [4.169, 4.481, 1.724], [0.09, 2.712, 0.802], [8.417, 7.009, 7.874], [3.991, 5.482, 6.933]], "Na": [[10.088, 0.669, 2.63], [9.853, 9.516, 5.996], [7.265, 6.544, 2.116], [11.223, 2.984, 9.097], [7.365, 1.813, 8.273], [2.199, 5.524, 3.713], [2.7, 8.336, 6.087], [4.016, 7.404, 0.372], [0.413, 9.146, 9.125], [5.186, 9.58, 3.728], [3.582, 9.609, 8.989], [7.993, 3.725, 3.772], [3.989, 2.144, 7.956]], "O": [[9.695, 5.748, 7.43], [2.03, 10.087, 0.969], [7.365, 2.881, 10.439], [5.902, 4.97, 9.98], [6.023, 7.432, 4.231], [3.312, 1.029, 0.401], [6.095, 2.232, 3.521], [0.17, 3.935, 7.042], [10.135, 4.477, 4.791], [10.236, 1.763, 4.89], [7.998, 4.16, 6.22], [0.588, 0.995, 0.771], [5.546, 3.734, 1.002], [3.102, 3.537, 2.669], [7.86, 9.231, 4.618], [3.84, 1.654, 4.872], [10.871, 0.16, 7.02], [6.064, 4.806, 4.641], [11.068, 8.349, 1.126], [11.101, 2.942, 2.477], [3.865, 6.204, 5.268], [0.951, 7.073, 7.849], [1.982, 5.324, 9.439], [7.475, 7.371, 6.48], [1.368, 0.112, 5.212], [8.114, 2.748, 1.688], [5.934, 0.07, 5.033], [5.632, 4.987, 7.214], [6.253, 7.085, 0.303], [3.184, 5.26, 0.505], [8.521, 6.726, 4.068], [0.647, 9.938, 3.137], [3.5, 6.871, 7.868], [5.894, 0.891, 0.848], [10.981, 7.136, 5.534], [4.858, 11.138, 9.766], [9.413, 2.366, 7.37], [7.801, 6.718, 9.402], [8.523, 0.192, 6.007], [9.852, 8.137, 7.778], [1.857, 10.128, 7.543], [5.948, 2.542, 6.158], [11.057, 6.165, 2.832], [4.853, 2.419, 10.088], [8.081, 5.103, 0.271], [1.843, 7.6, 2.072], [1.461, 3.063, 4.765], [3.077, 4.043, 6.953], [4.614, 5.873, 2.721], [7.894, 0.28, 2.997], [1.796, 1.611, 7.332], [1.336, 3.399, 11.071], [0.596, 5.828, 0.343], [2.294, 7.97, 9.978], [2.257, 0.696, 2.848], [9.941, 3.092, 11.098], [3.079, 9.587, 4.116]], "Si": [[7.511, 7.692, 4.917], [1.947, 10.646, 3.932], [0.415, 6.849, 1.542], [5.848, 3.535, 10.709], [6.977, 6.071, 10.613], [8.441, 3.479, 0.275], [2.046, 0.455, 1.146], [4.799, 0.922, 10.922], [5.443, 1.61, 4.858], [9.758, 1.177, 6.329], [6.424, 4.147, 6.13], [1.256, 0.156, 6.861], [1.836, 4.915, 10.995], [2.234, 6.834, 8.875], [1.113, 9.071, 1.826], [10.805, 6.954, 7.141], [5.094, 6.061, 4.231]]}}, "run_times": ["melt and quench on the learned potential PET-MAD-S 1.6 (with VASP's single points, to correct its pressure), 6 runs (98 to 102 atoms): 5,783 to 8,657 s each on 4 vCPUs (AMD EPYC).", "r²SCAN+rVV10 relaxation in VASP, 6 runs (98 to 102 atoms): 360 to 1,226 s each on 16 vCPUs (AMD EPYC, Intel Xeon).", "r²SCAN response to a field in VASP, 4 runs (98 to 102 atoms): 1,156 to 1,472 s each on 16 vCPUs (AMD EPYC).", "r²SCAN+rVV10 force constants in VASP, 4 runs (98 to 102 atoms): 811 to 1,302 s each on 16 vCPUs (AMD EPYC).", "r²SCAN+rVV10 elastic constants in VASP, 6 runs (98 to 102 atoms): 1,488 to 2,613 s each on 16 vCPUs (AMD EPYC, Intel Xeon).", "HSE06 levels in VASP, 4 runs (98 to 102 atoms): 139 to 195 s each on 16 vCPUs (AMD EPYC, Intel Xeon).", "r²SCAN optical spectrum in VASP, 4 runs (98 to 102 atoms): 552 to 976 s each on 16 vCPUs (AMD EPYC, Intel Xeon)."]}